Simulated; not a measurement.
{"material": "amorphous As₂₂Se₆₁Te₁₇", "nominal_atomic_percent": {"As": 22.0, "Se": 61.0, "Te": 17.0}, "how_its_cells_were_made": "A learned potential (a NEP) cooled 6 melts of about 100 atoms (starting temperature 1200 K) at 0.7 K/ps, under 0.3 GPa, and another, PET-MAD, annealed them. VASP, in r²SCAN+rVV10 without spin, then relaxed each glass's atoms and volume at 0 K. The melts were cooled under a load, which was chosen to bring six trial glasses near their measured densities. So fast a quench leaves more disorder than a real glass has, and the composition may really crystallise or unmix.", "cell": "Number 3 of 6. One cell's values scatter about the glass's.", "atoms_in_the_cell": {"As": 22, "Se": 61, "Te": 17}, "structure": {"method": "A learned potential's quench, last relaxed in r²SCAN+rVV10 by our DFT code.", "cubic_cell_side_angstrom": 14.593, "positions_angstrom": {"As": [[0.34, 7.76, 5.16], [11.88, 11.56, 11.99], [14.33, 8.87, 13.2], [6.38, 14.5, 13.65], [1.33, 10.28, 9.01], [0.65, 9.99, 2.22], [3.56, 4.88, 9.21], [1.26, 6.35, 1.44], [10.93, 6.38, 9.57], [14.47, 2.58, 13.28], [1.49, 0.28, 8.05], [12.57, 12.6, 3.66], [7.72, 14.01, 5.58], [3.13, 7.03, 13.1], [7.69, 8.08, 3.59], [13.6, 8.16, 10.91], [7.9, 6.04, 7.48], [6.01, 8.68, 9.25], [3.98, 13.71, 3.48], [13.39, 4.35, 1.59], [9.94, 3.71, 11.55], [8.89, 10.9, 8.17]], "Se": [[4.96, 11.82, 4.63], [10.02, 12.7, 0.92], [5.28, 10.72, 8.15], [5.9, 7.33, 7.14], [10.43, 5.9, 2.5], [14.5, 11.25, 4.16], [4.08, 0.54, 5.46], [5.41, 10.1, 12.16], [9.84, 0.18, 12.16], [11.8, 3.22, 3.06], [8.37, 1.85, 11.47], [12.73, 0.64, 7.58], [13.71, 0.14, 3.83], [2.83, 12.02, 9.75], [3.81, 4.7, 12.87], [2.12, 3.05, 9.9], [12.18, 1.04, 2.23], [8.38, 9.09, 9.71], [10.96, 9.38, 11.81], [1.99, 7.53, 6.89], [7.74, 9.52, 5.57], [5.67, 7.9, 13.05], [0.77, 5.83, 13.81], [5.02, 1.15, 0.61], [12.52, 6.07, 11.38], [6.33, 4.03, 2.34], [2.47, 8.82, 10.56], [2.54, 9.8, 6.96], [7.07, 3.99, 8.52], [7.68, 1.82, 5.45], [3.52, 1.38, 12.59], [3.28, 7.57, 0.85], [8.24, 5.26, 5.21], [3.43, 13.69, 7.25], [10.07, 8.19, 3.01], [12.64, 6.71, 7.86], [7.0, 14.44, 7.92], [2.05, 8.68, 3.71], [4.93, 3.6, 7.65], [0.49, 2.55, 1.89], [10.11, 14.13, 5.58], [14.35, 13.65, 6.88], [13.7, 2.68, 6.94], [0.25, 5.33, 4.83], [7.25, 9.86, 2.01], [5.95, 4.93, 4.45], [6.71, 12.52, 0.36], [12.37, 12.33, 1.24], [5.23, 4.76, 11.01], [12.42, 3.56, 14.1], [14.25, 11.17, 12.39], [12.39, 12.01, 9.68], [10.0, 1.91, 6.01], [8.45, 5.51, 11.84], [1.08, 6.92, 10.38], [10.21, 12.71, 9.2], [10.46, 4.03, 9.18], [5.94, 0.29, 2.68], [4.4, 13.91, 12.2], [13.78, 1.6, 11.16], [1.36, 13.8, 10.22]], "Te": [[11.38, 10.01, 6.62], [11.97, 8.66, 14.26], [13.67, 0.05, 13.46], [11.25, 7.34, 5.76], [1.51, 14.12, 0.26], [9.72, 0.51, 0.16], [9.63, 11.09, 4.74], [2.75, 3.68, 2.1], [4.86, 10.06, 2.82], [2.88, 12.14, 13.8], [13.53, 8.0, 2.09], [2.57, 4.32, 4.81], [6.86, 12.39, 9.41], [9.32, 5.75, 14.47], [6.75, 6.09, 0.82], [14.37, 3.8, 9.2], [7.58, 11.17, 12.97]]}}, "density": {"method": "The volume that VASP's r²SCAN+rVV10 gave after the learned potential's quench.", "known_error": "It was about 4% under the measured density in 32 chalcogenide glasses and films.", "g_per_cm3": 4.61}, "thermal_conductivity": {"method": "Calculated by the harmonic theory of Allen and Feldman, in r²SCAN+rVV10 without spin, by our plane-wave PAW DFT code. That relaxed the cell's atoms again at its volume, to 0.003 eV/Å, and found its force constants by perturbation theory, at 300 eV and Γ. They were interpolated to 4×4×4 wavevectors, with the long-ranged forces of the Born charges. A mode's diffusivity sums its couplings to the others by the heat flux, and we gave that sum's delta function a Gaussian's standard deviation of 0.33 meV, which is four spacings of the lower half of the modes. The modes have Bose–Einstein statistics, and the structure is frozen at every temperature. Anharmonicity, the long free paths of sound waves, any electrons' heat and a film's interfaces are left out.", "known_error": "It usually reads low, and it failed its check on changes. For about 35 chalcogenide glasses and films at room temperature, it gave a median of about 0.75 of the measured value, and 0.6 to 1.15 for eight in ten. Most bulk selenides read about 0.7, as did Ge₂Sb₂Te₅, the best-measured film, while one laboratory's films and two Te-rich glasses mostly read high. It followed the changes among bulk Ge–Ga–Se glasses, but among like tellurides it did worse than assuming none. Other temperatures are unchecked, and many such glasses soften or crystallise below 600 K.", "cautions": ["Some of these results are doubtful; see the notes after them."], "at_300_k_w_per_m_k": 0.135, "along_x_y_and_z_at_300_k_w_per_m_k": [0.124, 0.135, 0.147], "by_temperature_w_per_m_k": {"100 K": 0.126, "150 K": 0.131, "200 K": 0.133, "250 K": 0.135, "300 K": 0.135, "400 K": 0.136, "500 K": 0.136, "600 K": 0.136}, "notes_on_the_results": {"cautions": ["In this cell, some interpolated modes away from Γ are imaginary, and are left out."]}}, "dielectric_response": {"method": "Perturbation theory in r²SCAN+rVV10 by our DFT code, on one shifted k-point, with the ions' part from the harmonic modes at Γ. One soft mode can dominate that part in a cell.", "known_error": "These weren't checked against measurements, and defect levels in a quenched cell's gap can inflate them. In 99 chalcogenide cells the electronic constant was a median 6% above that of a method in VASP, and the static one 9%. In this cell, the program warned that the k-points may be too few for this response.", "electronic_dielectric_constant": 9.58, "static_dielectric_constant": 16.9, "mean_born_charges_e": {"As": 1.76, "Se": -0.74, "Te": 0.36}}, "run_times": ["r²SCAN+rVV10 relaxation, perturbation theory with a field and Allen–Feldman sums in our DFT code (100 atoms): 1,584 s on 16 vCPUs (AMD EPYC)."]}